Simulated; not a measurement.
{"material": "Si₀.₀₆₂₅Ge₀.₉₃₇₅/Hg₀.₂₅Mg₀.₇₅S on Ge(110)", "family": "junctions between semiconductors of different families", "design": {"substrate": "Ge", "face": "110", "first": "Si0.0625Ge0.9375", "second": "Hg0.25Mg0.75S"}, "method": "VASP, version 6.6.1. Each layer is strained to the substrate's lattice and relaxed in r²SCAN+rVV10, an alloy as one quasirandom cell of 32 atoms. Its band edges are HSE06's, plus the shift that spin–orbit coupling gives the valence edge at Γ in r²SCAN. An alloy's conduction edge is the centre of its lowest valley, by our own unfolding of the cell's states. A cubic alloy's valence edge comes from the centre of its cell's three top levels, which our own code splits again by the standard three-band formula, with the parent crystals' calculated splitting under that strain and the cell's own strength of spin–orbit coupling. A superlattice of the two, of 24 to 128 atoms and relaxed in r²SCAN, lines them up by the electrostatic potential at its inner atoms. Our own optimiser moves the atoms, and a step whose electrons don't converge is discarded and repeated with another algorithm.", "check_against_measurements": {"summary": "Against 14 measured junctions between families, the barrier for holes missed by 0.38 eV on average and by up to 0.75. Ten have germanium or its tin alloy as one side, six of them from one laboratory, and all ten steps came out too large in size. Only two join a III–V to a II–VI, and both came out about 0.2 eV too small. The other two, with silicon and copper chloride, came out 0.6 eV too small, and silicon-rich layers were left out of these rules after that was seen. Ten were measured on (001), where the offset depends on the interface's make-up, and all were calculated on (110). Barriers for electrons missed by 0.34 on average, their changes were no better than predicting none, and the gaps weren't scored.", "properties": {"barrier for holes": {"bar": "missed, with values 0.38 eV off on average against a bar of 0.34, though its error in a change is 0.17 where predicting no change has 0.49", "least_change_taken_as_resolved": "0.65 eV"}}, "failed": {"barrier for electrons": "an error in a change of 0.34 eV, against a bar of 0.17 and 0.33 for predicting no change"}}, "no_result": "The relaxation of Hg₀.₂₅Mg₀.₇₅S did not settle in 22 steps.", "run_times": ["r²SCAN+rVV10 relaxation of a strained layer in VASP (32 atoms): 1,799 s on 16 vCPUs (Intel Xeon).", "r²SCAN and HSE06 levels of a strained layer in VASP (32 atoms): 3,511 s on 16 vCPUs (Intel Xeon).", "r²SCAN levels of a strained layer, without and with spin–orbit coupling, in VASP (32 atoms): 944 s on 16 vCPUs (Intel Xeon).", "r²SCAN+rVV10 relaxation of a strained layer in VASP, with no result: 5,317 s on 16 vCPUs (AMD EPYC)."]}